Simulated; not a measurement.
{"formula": "Zn2Ga", "space_group": "Fd-3m", "property": "orbital make-up of the electronic states", "method": {"name": "r²SCAN, with Löwdin's projections of the states", "program": "our DFT code", "known_error": "In our tests on 61 crystals, our DFT code and VASP agreed within 0.05 eV on a centre and 1 point on a share nine times in ten, but another choice of orbitals often changes a share by 10 to 60% of itself, and typically moves a centre by 0.1 eV, or by 0.3 for an early metal's d and 0.7 for a metal's p."}, "notes": ["Our DFT code projects the states on free atoms' orbitals, made orthogonal by Löwdin's method, and our own script averages over energy, so counts and shares are approximate.", "A shell's centre is the mean energy of the middle 80% of its filled states, over all its element's atoms, and its marks are the means around their 10% and 90% points. Its count includes its share of the bonds, so a formally empty shell has one too.", "In our tests against measurement (in arXiv:1505.05245 and arXiv:2007.11150), r²SCAN put the d states of Zn and Cd 1.6 to 3.2 eV too high.", "Energies are from the Fermi level, and states are counted down to −17 eV. A shell may have gaps between its marks, so its centre is a mean and needn't be a level. Weight in a distant band can pull a mark far out, and the centre too.", "Densities of states are of both spins, and are converged to about 5%, except beside narrow peaks and in dips. Those at the Fermi level are averaged over about 0.1 eV, so beside a steep edge they take in its tail."], "caution": "Some of these results are doubtful; see the notes after them.", "structure": {"origin_choice": 2, "cell": {"a": 7.27}, "sites": [["Zn", "16c", 0, 0, 0], ["Ga", "8b", 0.375, 0.375, 0.375]], "relaxed_in": "r²SCAN", "starting_structure": "a calculated one from the Alexandria database"}, "values": {"filled_shells": {"Zn 3d": {"electrons_per_atom": 10.0, "centre_eV": -8.11, "lower_mark_eV": -8.8, "upper_mark_eV": -7.6}, "Ga 4s": {"electrons_per_atom": 1.6, "centre_eV": -5.49, "lower_mark_eV": -9.6, "upper_mark_eV": -1.2}, "Ga 4p": {"electrons_per_atom": 2.6, "centre_eV": -4.03, "lower_mark_eV": -8.7, "upper_mark_eV": -0.7}}, "states_at_the_fermi_level_per_eV_per_atom": 0.28, "mean_states_per_eV_per_atom_in_ranges_from_the_fermi_level": {"−1.5 to 0 eV": 0.29, "−0.3 to 0 eV": 0.3, "0 to 0.3 eV": 0.3, "0 to 1.5 eV": 0.33}, "shares_at_the_fermi_level_percent": {"Ga 4p": 38, "Ga 4s": 14, "Zn 3d": 2, "the rest": 45}, "states_at_the_fermi_level_per_eV_per_atom_of_its_element": {"Zn 3d": 0.009, "Ga 4s": 0.12, "Ga 4p": 0.32}}, "ground_state": {"method": "r²SCAN", "program": "our DFT code", "energy_above_hull_meV_per_atom": 139, "magnetic_order": "none"}, "notes_on_the_results": {"notes": ["Within 1.5 eV of the Fermi level the density of states, per eV and atom and averaged over about 0.1 eV, is highest (0.37) at +0.70 eV. Within 1.5 eV of the Fermi level it is lowest (0.23) at −1.45 eV.", "The rest of the states lies in shells that aren't named, such as most elements' outer s, or in no orbital, as between the atoms. At the Fermi level it is so large that the named shells are a poor description. Most metals' empty p shells aren't projected on, so their neighbours' counts and shares take in part of that weight.", "The remaining notes are on the crystal's structure and ground state.", "Another structure of this formula, one from Alexandria in space group P-3m1, lies 73 meV per atom below the crystal."]}, "run_times": {"this_property": ["Our DFT code, r²SCAN single point with density of states (6 atoms, 9×9×9 k-mesh, 16×16×16 k-mesh for the density of states): 16 s on 4 vCPUs (Intel Xeon)."]}}